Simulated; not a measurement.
{"formula": "LiBaB9O15", "space_group": "R3c", "property": "band gap under pressure", "method": {"name": "r²SCAN, from cells of slightly less and more volume with the shape and atoms relaxed, at 0 K", "program": "dft", "known_error": "In our tests of r²SCAN on nine mostly stiff crystals without moments, the gap's dE/d ln V was on average 1.0 eV from the measured one and its dE/dP 7 meV per GPa, though a soft crystal's error per GPa can be many times that."}, "notes": ["The remaining notes are on the crystal's structure and ground state.", "The gap in r²SCAN is typically 20 to 30% too narrow, by our tests."], "caution": "Some of these results are doubtful; see the notes after them.", "structure": {"cell": {"a": 10.996, "c": 17.075}, "sites": [["Li", "6a", 0, 0, -0.0285], ["Ba", "6a", 0, 0, 0.2096], ["B", "18b", 0.065, 0.4639, 0.0593], ["B", "18b", 0.0983, 0.3349, 0.7869], ["B", "18b", 0.1297, 0.3985, 0.1816], ["O", "18b", 0.0023, 0.1731, 0.4544], ["O", "18b", 0.0169, 0.2681, 0.1758], ["O", "18b", 0.0788, 0.3972, 0.3977], ["O", "18b", 0.1048, 0.5535, 0.4971], ["O", "18b", 0.2259, 0.111, 0.5767]], "relaxed_in": "r²SCAN", "starting_structure": "a calculated one from the Materials Project"}, "values": {"gap_slope_with_pressure_meV_per_GPa": null, "gap_slope_with_log_volume_eV": null, "least_direct_gap_slope_with_log_volume_eV": null, "hydrostatic_bulk_modulus_GPa": null}, "ground_state": {"method": "r²SCAN", "program": "dft", "energy_above_hull_meV_per_atom": 0, "band_gap_eV": 6.25, "magnetic_order": "none"}, "notes_on_the_results": {"notes": ["Under pressure the structure rearranges, with atoms moving by up to 0.29 Å, so the numbers that follow may be far off, and don't count as results. With 2% less and more volume (steps of 0.02 in ln V), and the shape and atoms relaxed, the pressure changes by +0.89 and −0.97 GPa, which is a bulk modulus of 46.6 GPa. Each 1% of volume changes a by 0.43% and c by 0.14%. The r²SCAN gap changes by +67 meV when squeezed and by −66 meV when stretched, so dE/d ln V is −3.31 eV and dE/dP is 71.0 meV per GPa. The gap stays direct, so the least direct gap has nearly the same slope.", "Its elastic constants didn't settle whether the structure is mechanically stable, and these results are for it with its symmetry kept.", "The remaining notes are on the crystal's structure and ground state.", "The crystal's relaxation moved far from the starting structure."]}, "run_times": {"this_property": ["r²SCAN relaxation in a fixed cell, 5 runs (52 atoms, 80 k-points): from 40 s (7 steps) to 83 s (6 steps) on 16 vCPUs, summing to 5.4 min.", "r²SCAN single point with band energies, 3 runs (52 atoms, 3×3×3 k-mesh): from 16 s to 18 s (both of those: bands at 24 k-points) on 16 vCPUs, summing to 51 s.", "Together these used 1.7 vCPU-hours."]}}